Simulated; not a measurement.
{"material": "amorphous Si₄₄Se₅₆", "family": "selector and phase-change alloys", "design": {"base": "Se", "second": "Si", "second_percent": 44, "third": null, "third_percent": 0, "fourth": null, "fourth_percent": 0}, "nominal_atomic_percent": {"Se": 56.0, "Si": 44.0}, "method": "One cell of this glass, which learned potentials quenched from the melt and DFT then relaxed. One cell's values scatter about the glass's. The melts were cooled under a load, which was chosen to bring six trial glasses near their measured densities. So fast a quench leaves more disorder than a real glass has, and the composition may really crystallise or unmix. VASP then calculated the cells in r²SCAN+rVV10 at one k-point, without spin. A cell counts as relaxed if no force is over 0.15 eV/Å. A learned potential proposes how the ions follow a strain or a field, and directions in which it slides are pinned. That can leave one cell's modulus a fifth too high. The moduli are Voigt's averages, an upper bound. Neighbours are counted within 0.4 Å of the sum of their covalent radii but not across four-membered rings, and their means are over the atoms. The mean bond length averages each kind of bond's median. The formation energy is from the elements' crystals and molecules, whose runs had their own cutoff and k-meshes, with no correction. The electrons' responses are plain r²SCAN's. The spectrum is of independent electrons on a finer mesh, with the empty bands raised by HSE06's shift. Tauc's line is fitted where α is 100,000 to 400,000 per cm. The index is at 1550 nm, from that spectrum alone. The index leaves out the defects' absorption, below the Tauc gap or under 0.25 eV in r²SCAN. A nearly gapless cell's index can be a fifth from the others'.", "check_against_measurements": {"summary": "Against measurements on chalcogenide films and glasses, this method's mean error, and its root-mean-square error in a change, were: density 3% low and 4% (32 cases, and 1 with no value); Young's modulus 14% low and 20% (32 cases); index 7% high and 11% (18 cases); dielectric constant κ 4% high and 24% (8 cases, and 2 with no value); Tauc gap 22% low and 29% (27 cases). Over amorphous materials of all sorts, they were 1% high and 2% for 50 bond lengths, and 1% high and 13% for 53 coordination numbers. Between like materials the Tauc gap did no better than predicting no change. There were too few cases to judge dielectric constant κ. No formation energy or thermal conductivity was compared.", "properties": {"density": {"bar": "met", "least_change_taken_as_resolved": "10%"}, "Young's modulus": {"bar": "missed, with an error in a change of 20%, against a bar of 13% and 44% for predicting no change", "least_change_taken_as_resolved": "22%"}, "refractive index": {"bar": "missed, with an error in a change of 11%, against a bar of 3.5% and 22% for predicting no change", "least_change_taken_as_resolved": "13%"}, "mean bond length": {"bar": "missed, with an error in a change of 2.7% among films, against a bar of 2% and 22% for predicting no change", "least_change_taken_as_resolved": "4%"}, "mean coordination number": {"bar": "missed, with an error in a change of 13% (15% among films), against a bar of 10% and 69% for predicting no change", "least_change_taken_as_resolved": "17%"}}, "failed": {"Tauc gap, between like materials": "an error in a change of 29%, against a bar of 9% and 24% for predicting no change"}}, "atoms_in_the_cell": {"Se": 56, "Si": 44}, "density_g_per_cm3": 3.184, "youngs_modulus_gpa": 20.952, "mean_coordination": 2.88, "mean_bond_length_angstrom": 2.309, "formation_energy_ev_per_atom": -0.29, "static_dielectric_constant": 6.765, "refractive_index": 2.31, "tauc_gap_ev": 2.341, "bulk_modulus_gpa": 15.232, "shear_modulus_gpa": 8.244, "electronic_dielectric_constant": 5.346, "hse06_gap_between_levels_at_gamma_ev": 1.028, "failures": [], "structure_from_the_learned_potential": {"cubic_cell_side_angstrom": 14.189, "positions_angstrom": {"Se": [[3.382, 2.68, 9.08], [12.494, 9.827, 9.617], [2.344, 2.542, 3.923], [10.036, 13.678, 2.999], [4.214, 8.718, 2.462], [11.23, 0.635, 6.141], [5.483, 4.29, 4.609], [7.879, 8.973, 1.961], [0.736, 8.925, 3.843], [8.899, 2.503, 4.932], [4.548, 12.798, 9.579], [9.807, 11.468, 7.393], [2.463, 12.296, 3.038], [13.338, 9.544, 13.057], [7.229, 9.988, 12.482], [3.232, 9.301, 6.253], [3.116, 0.791, 12.404], [6.478, 13.845, 12.345], [12.744, 11.144, 2.358], [9.013, 5.954, 3.355], [6.252, 5.044, 9.112], [13.671, 0.397, 3.404], [2.488, 9.799, 9.534], [12.252, 14.052, 0.016], [6.284, 9.638, 8.412], [6.201, 0.944, 3.152], [10.016, 6.806, 13.633], [7.206, 1.724, 8.485], [12.073, 4.044, 12.65], [11.291, 3.192, 2.149], [6.562, 7.775, 5.236], [12.717, 6.504, 3.403], [6.802, 12.474, 1.471], [6.119, 5.573, 1.048], [4.28, 4.557, 12.338], [13.187, 11.562, 6.532], [9.795, 11.588, 14.076], [14.188, 7.059, 7.575], [13.865, 1.477, 11.454], [13.666, 3.431, 5.561], [10.796, 8.326, 6.32], [0.843, 4.667, 10.983], [11.229, 6.578, 10.199], [11.594, 13.526, 9.582], [1.444, 2.88, 0.197], [6.091, 11.189, 4.755], [9.421, 1.442, 11.931], [0.871, 12.524, 10.441], [2.515, 6.073, 4.906], [11.975, 3.129, 9.04], [9.154, 5.0, 7.479], [1.474, 6.799, 0.54], [4.208, 7.892, 12.385], [0.388, 0.854, 7.753], [3.394, 6.361, 8.983], [3.666, 11.456, 13.124]], "Si": [[10.181, 4.18, 4.099], [3.045, 4.558, 10.362], [7.051, 2.987, 3.686], [12.141, 6.001, 13.849], [12.725, 2.062, 7.156], [5.589, 2.895, 9.617], [1.065, 14.007, 12.143], [11.554, 12.932, 7.381], [9.362, 3.369, 0.73], [13.737, 0.03, 9.715], [0.641, 6.967, 11.122], [4.759, 4.247, 2.386], [14.189, 10.893, 0.448], [12.137, 13.438, 2.197], [11.661, 10.101, 7.477], [9.859, 4.568, 12.989], [8.878, 13.373, 0.995], [12.136, 6.523, 6.811], [0.2, 13.19, 14.162], [4.645, 10.532, 9.759], [6.228, 9.261, 3.532], [4.912, 1.967, 1.5], [5.001, 9.967, 12.009], [2.899, 8.251, 4.264], [12.132, 5.057, 5.048], [11.189, 5.199, 8.421], [7.831, 4.469, 2.068], [2.529, 4.678, 3.068], [13.19, 7.643, 9.568], [6.074, 3.156, 11.902], [0.876, 4.731, 1.419], [1.011, 10.676, 2.493], [8.552, 1.327, 14.096], [5.509, 9.528, 6.259], [2.572, 1.652, 1.82], [8.128, 3.763, 9.087], [12.748, 5.043, 1.677], [8.443, 3.497, 11.43], [7.743, 10.696, 0.42], [2.76, 7.823, 10.602], [13.995, 7.323, 13.248], [1.205, 13.945, 1.999], [6.223, 1.58, 13.652], [4.392, 13.206, 11.84]]}}, "structure_relaxed_by_dft": {"cubic_cell_side_angstrom": 14.343, "positions_angstrom": {"Se": [[3.422, 2.773, 9.251], [12.735, 9.817, 9.742], [2.258, 2.622, 3.909], [10.145, 13.914, 2.915], [4.248, 8.895, 2.473], [11.302, 0.583, 6.293], [5.618, 4.257, 4.595], [7.894, 9.125, 1.946], [0.773, 9.078, 3.818], [9.139, 2.622, 4.779], [4.462, 12.87, 9.642], [9.974, 11.49, 7.547], [2.465, 12.499, 3.063], [13.76, 9.679, 13.126], [7.163, 10.209, 12.626], [3.237, 9.347, 6.285], [3.052, 0.768, 12.473], [6.385, 14.013, 12.402], [12.883, 11.268, 2.34], [9.269, 5.983, 3.097], [6.356, 5.153, 9.244], [13.82, 0.34, 3.397], [2.412, 9.856, 9.649], [12.418, 14.171, 14.321], [6.212, 9.714, 8.48], [6.384, 1.059, 3.018], [10.188, 6.801, 13.802], [7.191, 1.802, 8.577], [12.258, 4.131, 12.848], [12.058, 3.194, 2.452], [6.602, 7.869, 5.249], [13.127, 6.527, 3.623], [6.821, 12.671, 1.485], [6.079, 5.819, 1.189], [4.37, 4.626, 12.505], [13.341, 11.684, 6.742], [9.771, 11.748, 14.203], [14.34, 6.941, 7.758], [13.932, 1.451, 11.616], [13.781, 3.447, 5.851], [11.071, 8.374, 6.412], [0.89, 4.702, 11.215], [11.323, 6.581, 10.292], [11.656, 13.653, 9.739], [1.514, 2.989, 0.19], [6.113, 11.28, 4.818], [9.411, 1.45, 12.008], [0.785, 12.635, 10.591], [2.621, 6.17, 4.897], [12.051, 3.104, 9.246], [9.293, 4.908, 7.554], [1.598, 6.932, 0.506], [4.152, 8.002, 12.532], [0.292, 0.812, 7.913], [3.409, 6.42, 9.164], [3.606, 11.588, 13.207]], "Si": [[10.489, 4.227, 3.856], [3.099, 4.623, 10.568], [7.278, 3.124, 3.556], [12.312, 6.032, 14.119], [12.778, 2.048, 7.339], [5.641, 3.007, 9.748], [1.008, 14.142, 12.266], [11.662, 13.034, 7.536], [9.455, 3.267, 0.753], [13.799, 14.343, 9.87], [0.6, 6.99, 11.314], [4.849, 4.341, 2.4], [0.016, 11.033, 0.465], [12.247, 13.589, 2.156], [11.846, 10.143, 7.632], [9.981, 4.52, 13.247], [8.878, 13.614, 0.926], [12.29, 6.482, 6.925], [0.215, 13.33, 14.316], [4.57, 10.606, 9.849], [6.268, 9.375, 3.549], [4.98, 2.058, 1.459], [4.945, 10.075, 12.123], [2.922, 8.361, 4.249], [12.267, 5.055, 5.123], [11.304, 5.161, 8.535], [7.942, 4.536, 1.825], [2.625, 4.747, 3.07], [13.314, 7.598, 9.713], [6.168, 3.23, 12.021], [0.989, 4.888, 1.408], [1.016, 10.872, 2.52], [8.487, 1.423, 14.164], [5.513, 9.597, 6.294], [2.619, 1.741, 1.809], [8.205, 3.811, 9.222], [13.046, 5.126, 1.823], [8.566, 3.591, 11.587], [7.722, 10.877, 0.43], [2.698, 7.887, 10.746], [14.162, 7.392, 13.472], [1.228, 14.149, 1.976], [6.2, 1.603, 13.724], [4.332, 13.329, 11.909]]}}, "run_times": ["melt and quench on a learned NEP in LAMMPS, and an anneal on PET-MAD-S 1.6, 6 runs (100 atoms): 1,025 to 1,618 s each on 4 vCPUs (AMD EPYC).", "r²SCAN+rVV10 relaxation in VASP, 6 runs (100 atoms): 520 to 2,048 s each on 16 vCPUs (AMD EPYC, Intel Xeon).", "r²SCAN response to a field in VASP, 4 runs (100 atoms): 1,579 to 2,584 s each on 16 vCPUs (AMD EPYC, Intel Xeon).", "r²SCAN+rVV10 force constants in VASP, 4 runs (100 atoms): 513 to 902 s each on 16 vCPUs (AMD EPYC, Intel Xeon).", "r²SCAN+rVV10 elastic constants in VASP, 6 runs (100 atoms): 1,045 to 1,796 s each on 16 vCPUs (AMD EPYC, Intel Xeon).", "HSE06 levels in VASP, 4 runs (100 atoms): 82 to 238 s each on 16 vCPUs (AMD EPYC, Intel Xeon).", "r²SCAN optical spectrum in VASP, 4 runs (100 atoms): 443 to 926 s each on 16 vCPUs (AMD EPYC, Intel Xeon)."]}